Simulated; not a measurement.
{"material": "amorphous Si₆₁B₃₉ oxynitride with 32% N", "family": "silicate glasses and oxynitrides", "design": {"base": "Si", "second": "B", "second_percent": 39, "third": null, "third_percent": 0, "fourth": null, "fourth_percent": 0, "nitrogen": 32}, "nominal_atomic_percent": {"B": 15.26, "N": 19.48, "O": 41.4, "Si": 23.87}, "method": "One cell of this glass, which learned potentials quenched from the melt and DFT then relaxed. One cell's values scatter about the glass's. Springs kept the hot anions from pairing. So fast a quench leaves more disorder than a real glass has, and the composition may really crystallise or unmix. VASP then calculated the cells in r²SCAN+rVV10 at one k-point, without spin. A cell counts as relaxed if no force is over 0.15 eV/Å. A learned potential proposes how the ions follow a strain or a field, and directions in which it slides are pinned. That can leave one cell's modulus a fifth too high. The moduli are Voigt's averages, an upper bound. Neighbours are counted within 1.32 times the cation's usual distance to its three nearest anions, and their means are over the cations. The mean bond length averages each kind of bond's median. The formation energy is from the elements' crystals and molecules, whose runs had their own cutoff and k-meshes, with no correction. The electrons' responses are plain r²SCAN's. The spectrum is of independent electrons on a finer mesh, with the empty bands raised by HSE06's shift. Tauc's line is fitted where α is 30,000 to 200,000 per cm, and no gap is given where it ends well below the cells' lowest transitions. The index is at 633 nm, from ε∞ in a finite field, with that spectrum's dispersion.", "check_against_measurements": {"summary": "Against measurements on dense films and bulk glasses of oxides and oxynitrides, this method's mean error, and its root-mean-square error in a change, were: density 1% low and 5% (45 cases); Young's modulus 18% low and 21% (29 cases); index 1% high and 3% (34 cases); dielectric constant κ 3% low and 37% (76 cases); Tauc gap 13% low and 23% (31 cases, and 1 with no value). Over amorphous materials of all sorts, they were 1% high and 2% for 50 bond lengths, and 1% high and 13% for 53 coordination numbers. No formation energy or thermal conductivity was compared.", "properties": {"density": {"bar": "met", "least_change_taken_as_resolved": "12%"}, "Young's modulus": {"bar": "missed, with an error in a change of 21% (23% among films), against a bar of 11% and 64% for predicting no change", "least_change_taken_as_resolved": "26%"}, "refractive index": {"bar": "missed, with an error in a change of 4.1% among films, against a bar of 3.5% and 19% for predicting no change", "least_change_taken_as_resolved": "7%"}, "dielectric constant κ": {"bar": "missed, with an error in a change of 37% (45% among films), against a bar of 15% and 90% for predicting no change", "least_change_taken_as_resolved": "57%"}, "Tauc gap": {"bar": "missed, with an error in a change of 23%, against a bar of 9% and 39% for predicting no change", "least_change_taken_as_resolved": "26%"}, "mean bond length": {"bar": "missed, with an error in a change of 2.7% among films, against a bar of 2% and 22% for predicting no change", "least_change_taken_as_resolved": "4%"}, "mean coordination number": {"bar": "missed, with an error in a change of 13% (15% among films), against a bar of 10% and 69% for predicting no change", "least_change_taken_as_resolved": "17%"}}}, "caution": "Some of these results are doubtful; see the notes after them.", "atoms_in_the_cell": {"B": 15, "N": 19, "O": 42, "Si": 24}, "density_g_per_cm3": 2.213, "youngs_modulus_gpa": 75.31, "mean_coordination": 3.538, "mean_bond_length_angstrom": 1.581, "formation_energy_ev_per_atom": -2.131, "static_dielectric_constant": 4.413, "refractive_index": 1.594, "tauc_gap_ev": 5.869, "bulk_modulus_gpa": 56.414, "shear_modulus_gpa": 29.475, "electronic_dielectric_constant": 2.499, "hse06_gap_between_levels_at_gamma_ev": 5.487, "failures": [], "structure_from_the_learned_potential": {"cubic_cell_side_angstrom": 11.008, "positions_angstrom": {"B": [[5.352, 11.005, 1.948], [8.326, 3.769, 2.343], [5.032, 3.335, 0.695], [10.851, 3.826, 10.619], [2.274, 9.887, 7.408], [1.738, 10.832, 5.344], [5.285, 9.782, 8.228], [1.202, 7.288, 2.452], [0.681, 5.406, 10.278], [6.102, 0.681, 7.159], [5.323, 7.434, 2.076], [6.252, 4.577, 9.804], [3.562, 3.535, 7.277], [3.871, 4.826, 5.065], [1.285, 9.388, 1.598]], "N": [[4.797, 3.454, 2.149], [10.73, 5.148, 0.284], [1.253, 8.043, 1.229], [2.753, 10.86, 6.4], [9.243, 2.764, 4.959], [5.121, 0.188, 8.142], [5.441, 8.102, 0.777], [3.476, 4.573, 8.316], [10.742, 1.833, 2.678], [1.288, 10.59, 1.971], [1.526, 6.381, 9.694], [10.06, 2.658, 10.808], [9.496, 10.473, 9.008], [6.339, 5.226, 8.575], [2.709, 5.649, 4.785], [7.228, 4.665, 2.621], [5.913, 4.035, 10.888], [0.793, 4.115, 9.569], [9.681, 4.235, 2.664]], "O": [[5.396, 9.092, 7.02], [5.341, 9.071, 9.384], [4.162, 2.314, 0.297], [4.109, 7.045, 2.597], [9.441, 0.305, 0.791], [6.48, 7.248, 2.79], [9.455, 8.241, 5.366], [2.835, 8.626, 7.436], [7.957, 1.349, 9.924], [1.649, 0.769, 4.391], [3.866, 3.81, 5.978], [8.206, 6.224, 4.514], [6.454, 2.815, 4.302], [8.526, 3.996, 8.954], [4.417, 6.613, 9.716], [10.813, 6.091, 5.31], [8.22, 2.496, 1.836], [4.572, 6.64, 7.027], [10.673, 8.56, 7.488], [0.714, 3.775, 4.547], [7.623, 9.74, 10.889], [5.378, 1.274, 6.138], [0.841, 9.746, 5.381], [3.322, 2.243, 7.601], [7.453, 0.583, 7.188], [0.268, 8.75, 10.073], [7.259, 3.733, 6.608], [1.293, 10.307, 8.266], [9.712, 10.743, 6.337], [6.353, 10.14, 2.392], [8.692, 5.97, 7.015], [1.831, 7.821, 3.541], [0.555, 6.118, 2.602], [3.969, 8.116, 4.996], [8.995, 6.656, 1.973], [1.255, 4.953, 7.015], [2.977, 8.619, 10.389], [4.543, 0.802, 2.655], [5.027, 5.025, 4.336], [2.294, 2.112, 2.284], [9.588, 1.904, 8.003], [5.237, 10.831, 0.571]], "Si": [[9.666, 1.832, 1.322], [7.718, 3.021, 5.252], [5.824, 3.993, 3.336], [9.021, 0.43, 7.616], [3.832, 2.068, 1.898], [7.796, 4.793, 7.719], [1.221, 0.999, 2.815], [9.315, 6.621, 5.611], [4.693, 5.769, 8.377], [3.984, 0.895, 6.988], [10.916, 9.547, 8.75], [4.175, 8.14, 6.583], [8.633, 10.927, 10.441], [10.237, 5.581, 1.839], [1.11, 5.118, 5.39], [10.386, 3.132, 3.812], [1.82, 4.992, 8.542], [1.549, 7.871, 10.525], [10.438, 9.317, 6.062], [7.742, 6.262, 2.959], [4.504, 8.083, 10.354], [3.214, 7.106, 3.979], [6.312, 9.596, 0.804], [9.033, 2.508, 9.424]]}}, "structure_relaxed_by_dft": {"cubic_cell_side_angstrom": 11.0, "positions_angstrom": {"B": [[5.331, 0.016, 1.93], [8.318, 3.764, 2.35], [5.048, 3.364, 0.692], [10.827, 3.821, 10.621], [2.281, 9.87, 7.396], [1.75, 10.819, 5.328], [5.297, 9.755, 8.224], [1.188, 7.306, 2.466], [0.648, 5.423, 10.281], [6.099, 0.692, 7.132], [5.308, 7.426, 2.078], [6.287, 4.566, 9.809], [3.546, 3.525, 7.294], [3.865, 4.82, 5.075], [1.333, 9.406, 1.574]], "N": [[4.79, 3.477, 2.148], [10.707, 5.137, 0.303], [1.256, 8.049, 1.239], [2.759, 10.843, 6.385], [9.239, 2.701, 4.961], [5.128, 0.168, 8.103], [5.422, 8.102, 0.786], [3.468, 4.551, 8.346], [10.727, 1.809, 2.681], [1.363, 10.629, 1.893], [1.512, 6.38, 9.696], [10.049, 2.647, 10.812], [9.481, 10.466, 8.987], [6.334, 5.218, 8.573], [2.701, 5.638, 4.776], [7.222, 4.668, 2.621], [5.975, 4.046, 10.917], [0.753, 4.124, 9.557], [9.672, 4.228, 2.689]], "O": [[5.43, 9.048, 7.026], [5.333, 9.055, 9.385], [4.148, 2.361, 0.273], [4.092, 7.022, 2.589], [9.425, 0.289, 0.785], [6.461, 7.245, 2.799], [9.458, 8.234, 5.347], [2.864, 8.617, 7.435], [7.946, 1.349, 9.909], [1.657, 0.755, 4.363], [3.858, 3.816, 5.999], [8.193, 6.222, 4.519], [6.459, 2.813, 4.284], [8.526, 3.994, 8.949], [4.401, 6.597, 9.73], [10.807, 6.083, 5.32], [8.215, 2.487, 1.845], [4.563, 6.607, 7.032], [10.665, 8.548, 7.48], [0.71, 3.759, 4.551], [7.606, 9.73, 10.868], [5.358, 1.316, 6.13], [0.852, 9.731, 5.378], [3.299, 2.228, 7.605], [7.455, 0.617, 7.15], [0.254, 8.75, 10.075], [7.267, 3.732, 6.598], [1.297, 10.286, 8.256], [9.713, 10.733, 6.325], [6.344, 10.155, 2.379], [8.682, 5.975, 7.019], [1.832, 7.836, 3.551], [0.541, 6.137, 2.616], [3.984, 8.09, 4.993], [8.977, 6.654, 1.971], [1.268, 4.931, 7.013], [2.966, 8.623, 10.383], [4.514, 0.826, 2.621], [5.031, 5.022, 4.356], [2.278, 2.155, 2.273], [9.596, 1.908, 7.996], [5.218, 10.82, 0.546]], "Si": [[9.657, 1.814, 1.328], [7.717, 2.991, 5.251], [5.822, 4.001, 3.339], [9.017, 0.44, 7.592], [3.813, 2.108, 1.874], [7.784, 4.794, 7.715], [1.232, 1.01, 2.795], [9.309, 6.617, 5.608], [4.685, 5.746, 8.393], [3.976, 0.894, 6.982], [10.907, 9.541, 8.741], [4.199, 8.112, 6.579], [8.621, 10.915, 10.423], [10.219, 5.573, 1.861], [1.111, 5.105, 5.387], [10.374, 3.106, 3.82], [1.811, 4.978, 8.553], [1.538, 7.872, 10.525], [10.438, 9.307, 6.046], [7.726, 6.264, 2.965], [4.49, 8.075, 10.353], [3.207, 7.097, 3.973], [6.298, 9.59, 0.799], [9.036, 2.503, 9.42]]}}, "notes_on_the_results": {"known_limit": "Over the 6 cells of amorphous Si₆₁B₃₉ oxynitride with 32% N, 10 of the 90 B atoms have only two neighbours. The learned potential's fast quench often leaves such atoms, so boron's coordination here, and the properties that depend on it, needn't be a real glass's."}, "run_times": ["melt and quench on the learned potential PET-MAD-S 1.6 (with VASP's single points, to correct its pressure), 6 runs (97 to 100 atoms): 7,055 to 7,479 s each on 4 vCPUs (AMD EPYC).", "r²SCAN+rVV10 relaxation in VASP, 6 runs (97 to 100 atoms): 243 to 491 s each on 16 vCPUs (AMD EPYC).", "r²SCAN response to a field in VASP, 4 runs (97 to 100 atoms): 661 to 1,647 s each on 16 vCPUs (AMD EPYC).", "r²SCAN response to a field in VASP (again, by damped steps, as the Born charges had missed their sum rule), 3 runs (97 to 100 atoms): 1,321 to 1,848 s each on 16 vCPUs (AMD EPYC).", "r²SCAN+rVV10 force constants in VASP, 4 runs (97 to 100 atoms): 251 to 599 s each on 16 vCPUs (AMD EPYC).", "r²SCAN+rVV10 elastic constants in VASP, 6 runs (97 to 100 atoms): 565 to 979 s each on 16 vCPUs (AMD EPYC, Intel Xeon).", "HSE06 levels in VASP, 4 runs (97 to 100 atoms): 62 to 152 s each on 16 vCPUs (AMD EPYC).", "r²SCAN optical spectrum in VASP, 4 runs (97 to 100 atoms): 313 to 574 s each on 16 vCPUs (AMD EPYC)."]}